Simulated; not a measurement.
{"material": "amorphous HfO₂ on SiGe₃", "family": "amorphous insulators on silicon, germanium and other cubic channels", "design": {"channel": "SiGe3", "host": "Hf", "guest": null, "share": 0.4, "nitrogen": 0}, "what": "one periodic stack of amorphous HfO₂ and SiGe₃(001), with two interfaces", "formula": "Hf39Ge64O94Si24", "method": "A stack is periodic, with two abrupt interfaces on SiGe₃(001), and has no native oxide, interlayer, hydrogen or fixed charge. The insulator has just enough extra anions to take the electrons of the faces' cut bonds. The channel is an unstrained, ordered cell of eight atoms, and not a random alloy. The insulator was melted and quenched between the faces by the learned potential PET-MAD, with every mass set to 25 u, under restraints that keep the channel whole, its back bonds free of anions, the anions apart and the film unpolarised. Then r²SCAN relaxed it for up to about eight steps at one k-point, with the channel's inner planes held, and lined up the two sides by the potentials at their atoms. The insulator's edges are medians over 6 cells of the glass alone, which PET-MAD quenched and r²SCAN relaxed. They are from PBE0 with 1/ε∞ of exact exchange, in one snapshot of PET-MAD's zero-point and 300 K vibrations. The channel's edges are HSE06's at r²SCAN's lattice, with the valence edge raised as spin–orbit coupling raises r²SCAN's. The code is our DFT code, but for the channel's lattice and spin–orbit shift and the glass's ε∞, which are VASP's.", "check_against_measurements": {"summary": "This method failed its check, against internal photoemission from one group on 12 channels and photoemission from seven groups on silicon. Between channels, a change in the insulator's conduction edge over the channel's valence edge was 0.68 eV off (root mean square), where 0.5 was allowed and predicting no change gives 0.70. A change of insulator was 0.69 eV off for electrons, against 0.64, and 0.87 for holes, against 0.92. Without silica, both were about twice as far off as predicting no change. Against internal photoemission, the conduction edges of insulators other than silica lay 0.5 eV too low on silicon, on average, and 0.5 eV too high on germanium. Barriers for holes were 0.7 eV too high on average, and Al₂O₃'s and HfO₂'s on silicon 0.9 to 2.3 eV too high. Nine of the alloy channels weren't compared, SiGe among them. The channel's gap, which the barrier for electrons subtracts, is unchecked, as are the density, the permittivity and the bonds.", "properties": {}}, "caveats": ["The potential feels no long-range field, and it sets where the ions near the interface end up, and so the interface's dipole. Melting eight pairs again in r²SCAN moved their mean barriers by up to 0.7 eV, and the standard errors leave that out.", "A stack has a gap if r²SCAN gives it over 0.3 eV at its one k-point. The others are averaged in, and the mean is unsound if they are the majority.", "By our own rule, a cell is partly crystallised if its cations' strongest Bragg peak is over half a perfect crystal's. Glassy ones have 0.15 to 0.4 of it, and some lie between.", "The hybrid's gaps of these glasses can miss those of real films by about 2 eV either way. Silica's is 9.9 eV against a measured 8.9 (Afanas'ev and Stesmans, 2000)."], "this_stack": {"electron_barrier_ev": 2.18, "hole_barrier_ev": 3.235, "r2scan_gap_at_one_k_point_ev": 1.153}, "mean_of_all_stacks": {"electron_barrier_ev": 2.486, "hole_barrier_ev": 2.929, "percent_with_a_gap": 100.0}, "partly_crystallised": false, "strongest_bragg_peak_of_the_cations": 0.24, "mean_atom_of_the_channel_faces": {"bonds_to_insulator_anions": 2.125, "bonds_to_insulator_cations": 0.0, "bonds_along_the_face": 0.0, "share_with_under_four_bonds": 0.0}, "largest_force_left_ev_angstrom": 0.062, "quench_ps": 14.1, "structure_from_learned_potential": {"lattice_angstrom": [[11.229, 0.0, 0.0], [0.0, 11.229, 0.0], [0.0, 0.0, 30.047]], "sites_fractional": [["Ge", 0.995, 0.9685, 0.4587], ["Ge", 0.2887, 0.2674, 0.4689], ["Ge", 0.9852, 0.4708, 0.4698], ["Ge", 0.2667, 0.7648, 0.4644], ["Ge", 0.4921, 0.9652, 0.4687], ["Ge", 0.7691, 0.2522, 0.4592], ["Ge", 0.5018, 0.4716, 0.4645], ["Ge", 0.7712, 0.7766, 0.47], ["Ge", 0.3824, 0.1145, 0.4227], ["Ge", 0.3773, 0.6149, 0.4225], ["Ge", 0.881, 0.1127, 0.416], ["Ge", 0.8716, 0.6179, 0.4253], ["Si", 0.1368, 0.376, 0.4232], ["Si", 0.1318, 0.863, 0.414], ["Si", 0.6271, 0.363, 0.4154], ["Si", 0.6313, 0.8706, 0.4189], ["Si", 0.2494, 0.9997, 0.3743], ["Si", 0.2501, 0.4991, 0.3751], ["Si", 0.7472, 0.997, 0.3728], ["Si", 0.7474, 0.4987, 0.3751], ["Ge", 0.0079, 0.2516, 0.3753], ["Ge", 0.996, 0.7412, 0.3742], ["Ge", 0.4979, 0.2431, 0.3729], ["Ge", 0.5012, 0.7454, 0.3752], ["Ge", 0.1264, 0.1236, 0.327], ["Ge", 0.3736, 0.3764, 0.327], ["Ge", 0.1264, 0.6236, 0.327], ["Ge", 0.3736, 0.8764, 0.327], ["Ge", 0.6264, 0.1236, 0.327], ["Ge", 0.8736, 0.3764, 0.327], ["Ge", 0.6264, 0.6236, 0.327], ["Ge", 0.8736, 0.8764, 0.327], ["Ge", 0.0014, 0.9986, 0.2792], ["Ge", 0.2486, 0.2514, 0.2792], ["Ge", 0.0014, 0.4986, 0.2792], ["Ge", 0.2486, 0.7514, 0.2792], ["Ge", 0.5014, 0.9986, 0.2792], ["Ge", 0.7486, 0.2514, 0.2792], ["Ge", 0.5014, 0.4986, 0.2792], ["Ge", 0.7486, 0.7514, 0.2792], ["Ge", 0.3736, 0.1236, 0.2325], ["Ge", 0.3736, 0.6236, 0.2325], ["Ge", 0.8736, 0.1236, 0.2325], ["Ge", 0.8736, 0.6236, 0.2325], ["Si", 0.1264, 0.3764, 0.2325], ["Si", 0.1264, 0.8764, 0.2325], ["Si", 0.6264, 0.3764, 0.2325], ["Si", 0.6264, 0.8764, 0.2325], ["Si", 0.2486, 0.9986, 0.1869], ["Si", 0.2486, 0.4986, 0.1869], ["Si", 0.7486, 0.9986, 0.1869], ["Si", 0.7486, 0.4986, 0.1869], ["Ge", 0.0014, 0.2514, 0.1869], ["Ge", 0.0014, 0.7514, 0.1869], ["Ge", 0.5014, 0.2514, 0.1869], ["Ge", 0.5014, 0.7514, 0.1869], ["Ge", 0.1264, 0.1236, 0.1401], ["Ge", 0.3736, 0.3764, 0.1401], ["Ge", 0.1264, 0.6236, 0.1401], ["Ge", 0.3736, 0.8764, 0.1401], ["Ge", 0.6264, 0.1236, 0.1401], ["Ge", 0.8736, 0.3764, 0.1401], ["Ge", 0.6264, 0.6236, 0.1401], ["Ge", 0.8736, 0.8764, 0.1401], ["Ge", 0.9973, 0.9999, 0.0913], ["Ge", 0.2519, 0.2538, 0.0917], ["Ge", 0.9955, 0.4998, 0.0923], ["Ge", 0.2467, 0.7533, 0.0923], ["Ge", 0.5002, 0.0098, 0.0896], ["Ge", 0.7537, 0.2512, 0.091], ["Ge", 0.4991, 0.5015, 0.0914], ["Ge", 0.7484, 0.7598, 0.0878], ["Ge", 0.3705, 0.1314, 0.0402], ["Ge", 0.3656, 0.6225, 0.0453], ["Ge", 0.8531, 0.1023, 0.0426], ["Ge", 0.8678, 0.6189, 0.043], ["Si", 0.1255, 0.3789, 0.0481], ["Si", 0.1261, 0.8771, 0.0447], ["Si", 0.6357, 0.3902, 0.0462], ["Si", 0.6392, 0.9102, 0.0395], ["Si", 0.2409, 0.9994, 0.9965], ["Si", 0.2217, 0.5157, 0.9997], ["Si", 0.6758, 0.011, 0.9644], ["Si", 0.7455, 0.5041, 0.9919], ["Ge", 0.0228, 0.2163, 0.0099], ["Ge", 0.0198, 0.7236, 0.0012], ["Ge", 0.525, 0.2595, 0.9989], ["Ge", 0.4792, 0.7894, 0.0116], ["O", 0.0489, 0.5562, 0.8019], ["Hf", 0.268, 0.6491, 0.5676], ["O", 0.4502, 0.1456, 0.7013], ["O", 0.3587, 0.7716, 0.8987], ["O", 0.902, 0.0359, 0.7129], ["O", 0.7081, 0.8012, 0.88], ["O", 0.2582, 0.5186, 0.8633], ["O", 0.7523, 0.2535, 0.8768], ["O", 0.9987, 0.2517, 0.7249], ["O", 0.1927, 0.9837, 0.7679], ["O", 0.4146, 0.123, 0.9158], ["O", 0.6142, 0.5332, 0.4974], ["Hf", 0.1982, 0.7166, 0.7539], ["O", 0.3905, 0.1484, 0.7847], ["O", 0.584, 0.7746, 0.599], ["O", 0.8154, 0.401, 0.9656], ["O", 0.619, 0.4976, 0.6787], ["Hf", 0.9235, 0.9952, 0.6396], ["O", 0.2211, 0.3573, 0.7865], ["Hf", 0.3488, 0.3009, 0.7478], ["Hf", 0.3459, 0.3369, 0.57], ["O", 0.7332, 0.1932, 0.5112], ["O", 0.5114, 0.3344, 0.945], ["Hf", 0.6774, 0.4375, 0.7388], ["O", 0.0463, 0.9577, 0.5924], ["O", 0.3493, 0.825, 0.7457], ["O", 0.4045, 0.3653, 0.497], ["Hf", 0.9122, 0.6935, 0.7929], ["Hf", 0.982, 0.4348, 0.7478], ["Hf", 0.0918, 0.9204, 0.8265], ["O", 0.3723, 0.8715, 0.4842], ["Hf", 0.133, 0.0926, 0.5558], ["Hf", 0.4432, 0.5106, 0.659], ["O", 0.3424, 0.9611, 0.6723], ["O", 0.823, 0.8663, 0.663], ["Hf", 0.1138, 0.1213, 0.9116], ["O", 0.561, 0.99, 0.5209], ["O", 0.421, 0.9628, 0.8546], ["O", 0.198, 0.0564, 0.8541], ["O", 0.9733, 0.3308, 0.8043], ["O", 0.6819, 0.5877, 0.9537], ["Hf", 0.5019, 0.7187, 0.7534], ["O", 0.2252, 0.4631, 0.5609], ["O", 0.1697, 0.7702, 0.6884], ["O", 0.8652, 0.3667, 0.5883], ["O", 0.3585, 0.3886, 0.6915], ["O", 0.0938, 0.0257, 0.4983], ["Hf", 0.1153, 0.4178, 0.8394], ["O", 0.885, 0.879, 0.4859], ["O", 0.4777, 0.561, 0.8857], ["Hf", 0.7492, 0.9087, 0.7208], ["O", 0.4647, 0.4468, 0.5973], ["O", 0.2595, 0.0299, 0.5981], ["Hf", 0.5992, 0.6284, 0.5534], ["Hf", 0.2883, 0.1422, 0.6501], ["O", 0.7, 0.768, 0.5246], ["O", 0.9889, 0.0575, 0.7967], ["O", 0.234, 0.1712, 0.716], ["O", 0.0323, 0.4765, 0.6319], ["O", 0.5755, 0.9908, 0.6247], ["O", 0.1035, 0.5596, 0.7217], ["Hf", 0.8684, 0.1778, 0.8206], ["O", 0.4257, 0.2113, 0.6162], ["Hf", 0.5735, 0.157, 0.6514], ["O", 0.8039, 0.0132, 0.581], ["Hf", 0.8942, 0.3307, 0.9122], ["O", 0.6678, 0.2857, 0.6843], ["O", 0.9761, 0.1933, 0.8745], ["O", 0.5949, 0.9943, 0.9171], ["O", 0.21, 0.7778, 0.8222], ["O", 0.5921, 0.5732, 0.762], ["O", 0.8363, 0.5318, 0.7653], ["Hf", 0.6564, 0.9196, 0.5681], ["O", 0.5151, 0.7597, 0.8227], ["O", 0.9918, 0.4502, 0.8865], ["O", 0.1183, 0.724, 0.6047], ["Hf", 0.3679, 0.4143, 0.9025], ["Hf", 0.8815, 0.8586, 0.9058], ["Hf", 0.4067, 0.9283, 0.922], ["Hf", 0.8136, 0.1998, 0.5694], ["O", 0.862, 0.1643, 0.6407], ["O", 0.2907, 0.4469, 0.961], ["O", 0.8453, 0.4026, 0.696], ["O", 0.6636, 0.2575, 0.6021], ["O", 0.9987, 0.2079, 0.5588], ["O", 0.0344, 0.7956, 0.7665], ["O", 0.1284, 0.6155, 0.9825], ["Hf", 0.3487, 0.6727, 0.8451], ["O", 0.1301, 0.1073, 0.9868], ["O", 0.3376, 0.7955, 0.6072], ["O", 0.0152, 0.4898, 0.5258], ["O", 0.427, 0.6408, 0.5425], ["O", 0.2373, 0.9863, 0.9401], ["O", 0.5348, 0.3246, 0.7612], ["Hf", 0.0729, 0.0869, 0.734], ["O", 0.9468, 0.7929, 0.8465], ["O", 0.5626, 0.1238, 0.8404], ["O", 0.2814, 0.5687, 0.6343], ["O", 0.7777, 0.7911, 0.7687], ["Hf", 0.5822, 0.2041, 0.9012], ["O", 0.2264, 0.2758, 0.8838], ["Hf", 0.8275, 0.2089, 0.7048], ["O", 0.6789, 0.0811, 0.7125], ["Hf", 0.1882, 0.8784, 0.6317], ["O", 0.8818, 0.353, 0.4745], ["O", 0.4593, 0.3042, 0.8629], ["O", 0.643, 0.1576, 0.9695], ["Hf", 0.0494, 0.3856, 0.5778], ["O", 0.9508, 0.7581, 0.9497], ["O", 0.5302, 0.7878, 0.9534], ["Hf", 0.3596, 0.0009, 0.7414], ["Hf", 0.5919, 0.9321, 0.836], ["O", 0.1978, 0.2603, 0.6067], ["O", 0.4474, 0.6776, 0.6843], ["O", 0.1953, 0.7117, 0.5117], ["Hf", 0.7369, 0.4089, 0.6335], ["O", 0.0999, 0.0193, 0.6704], ["O", 0.0195, 0.9687, 0.8912], ["O", 0.6962, 0.5428, 0.5958], ["O", 0.5897, 0.8362, 0.7054], ["Hf", 0.3565, 0.1455, 0.8527], ["Hf", 0.5961, 0.1511, 0.7724], ["Hf", 0.5952, 0.6798, 0.909], ["O", 0.7591, 0.2582, 0.7695], ["O", 0.8079, 0.9833, 0.9462], ["Hf", 0.1255, 0.6072, 0.6567], ["O", 0.7394, 0.0421, 0.8067], ["O", 0.3466, 0.6224, 0.777], ["Hf", 0.4766, 0.8321, 0.6492], ["O", 0.3724, 0.9032, 0.9926], ["O", 0.5315, 0.9714, 0.7725], ["O", 0.0135, 0.2526, 0.9515], ["O", 0.254, 0.2145, 0.5236]]}, "structure_after_r2scan": {"lattice_angstrom": [[11.229, 0.0, 0.0], [0.0, 11.229, 0.0], [0.0, 0.0, 30.047]], "sites_fractional": [["Ge", 0.9892, 0.9677, 0.4573], ["Ge", 0.2815, 0.2678, 0.469], ["Ge", 0.9795, 0.4708, 0.4704], ["Ge", 0.2645, 0.7649, 0.4645], ["Ge", 0.4861, 0.9673, 0.4686], ["Ge", 0.7646, 0.2554, 0.4599], ["Ge", 0.4966, 0.4696, 0.4655], ["Ge", 0.7671, 0.7802, 0.4699], ["Ge", 0.378, 0.1167, 0.4233], ["Ge", 0.3755, 0.6153, 0.4233], ["Ge", 0.8762, 0.1154, 0.4167], ["Ge", 0.8681, 0.619, 0.4266], ["Si", 0.1325, 0.3784, 0.4239], ["Si", 0.1291, 0.8633, 0.4144], ["Si", 0.6239, 0.3649, 0.4163], ["Si", 0.6278, 0.8742, 0.4195], ["Si", 0.2481, 0.9989, 0.3739], ["Si", 0.2495, 0.4989, 0.3749], ["Si", 0.7467, 0.9974, 0.3725], ["Si", 0.7465, 0.499, 0.3751], ["Ge", 0.0064, 0.2512, 0.3752], ["Ge", 0.9946, 0.7404, 0.374], ["Ge", 0.4975, 0.2431, 0.3728], ["Ge", 0.5011, 0.7454, 0.3752], ["Ge", 0.1264, 0.1236, 0.327], ["Ge", 0.3736, 0.3764, 0.327], ["Ge", 0.1264, 0.6236, 0.327], ["Ge", 0.3736, 0.8764, 0.327], ["Ge", 0.6264, 0.1236, 0.327], ["Ge", 0.8736, 0.3764, 0.327], ["Ge", 0.6264, 0.6236, 0.327], ["Ge", 0.8736, 0.8764, 0.327], ["Ge", 0.0014, 0.9986, 0.2792], ["Ge", 0.2486, 0.2514, 0.2792], ["Ge", 0.0014, 0.4986, 0.2792], ["Ge", 0.2486, 0.7514, 0.2792], ["Ge", 0.5014, 0.9986, 0.2792], ["Ge", 0.7486, 0.2514, 0.2792], ["Ge", 0.5014, 0.4986, 0.2792], ["Ge", 0.7486, 0.7514, 0.2792], ["Ge", 0.3736, 0.1236, 0.2325], ["Ge", 0.3736, 0.6236, 0.2325], ["Ge", 0.8736, 0.1236, 0.2325], ["Ge", 0.8736, 0.6236, 0.2325], ["Si", 0.1264, 0.3764, 0.2325], ["Si", 0.1264, 0.8764, 0.2325], ["Si", 0.6264, 0.3764, 0.2325], ["Si", 0.6264, 0.8764, 0.2325], ["Si", 0.2486, 0.9986, 0.1869], ["Si", 0.2486, 0.4986, 0.1869], ["Si", 0.7486, 0.9986, 0.1869], ["Si", 0.7486, 0.4986, 0.1869], ["Ge", 0.0014, 0.2514, 0.1869], ["Ge", 0.0014, 0.7514, 0.1869], ["Ge", 0.5014, 0.2514, 0.1869], ["Ge", 0.5014, 0.7514, 0.1869], ["Ge", 0.1264, 0.1236, 0.1401], ["Ge", 0.3736, 0.3764, 0.1401], ["Ge", 0.1264, 0.6236, 0.1401], ["Ge", 0.3736, 0.8764, 0.1401], ["Ge", 0.6264, 0.1236, 0.1401], ["Ge", 0.8736, 0.3764, 0.1401], ["Ge", 0.6264, 0.6236, 0.1401], ["Ge", 0.8736, 0.8764, 0.1401], ["Ge", 0.9959, 0.0006, 0.0925], ["Ge", 0.2492, 0.2558, 0.0922], ["Ge", 0.992, 0.501, 0.0925], ["Ge", 0.2451, 0.7532, 0.0927], ["Ge", 0.4967, 0.0135, 0.0907], ["Ge", 0.752, 0.2516, 0.0916], ["Ge", 0.4962, 0.5031, 0.0925], ["Ge", 0.7468, 0.7612, 0.0888], ["Ge", 0.3632, 0.13, 0.0402], ["Ge", 0.3638, 0.622, 0.0451], ["Ge", 0.8488, 0.0995, 0.0437], ["Ge", 0.8588, 0.6173, 0.0429], ["Si", 0.1201, 0.3779, 0.0479], ["Si", 0.1194, 0.8753, 0.046], ["Si", 0.6281, 0.3873, 0.0474], ["Si", 0.6378, 0.9146, 0.0418], ["Si", 0.2326, 0.9945, 0.9975], ["Si", 0.2167, 0.5175, 0.0012], ["Si", 0.6682, 0.0107, 0.967], ["Si", 0.7278, 0.5042, 0.993], ["Ge", 0.0167, 0.2121, 0.0117], ["Ge", 0.0119, 0.7229, 0.0026], ["Ge", 0.5173, 0.257, 0.0004], ["Ge", 0.4765, 0.7933, 0.0159], ["O", 0.0325, 0.5463, 0.8042], ["Hf", 0.2595, 0.6438, 0.5685], ["O", 0.457, 0.1425, 0.7116], ["O", 0.3935, 0.7568, 0.8992], ["O", 0.8968, 0.0268, 0.7121], ["O", 0.6864, 0.7969, 0.882], ["O", 0.2457, 0.514, 0.863], ["O", 0.7381, 0.2477, 0.8779], ["O", 0.9901, 0.2451, 0.7266], ["O", 0.1796, 0.9717, 0.7675], ["O", 0.4009, 0.1165, 0.9186], ["O", 0.6068, 0.5281, 0.5002], ["Hf", 0.1899, 0.7221, 0.7537], ["O", 0.3681, 0.143, 0.7878], ["O", 0.5749, 0.7758, 0.5989], ["O", 0.8011, 0.4073, 0.9646], ["O", 0.6053, 0.4889, 0.6811], ["Hf", 0.9135, 0.9944, 0.6378], ["O", 0.2016, 0.3538, 0.7856], ["Hf", 0.3367, 0.2966, 0.7504], ["Hf", 0.335, 0.3314, 0.5706], ["O", 0.7213, 0.1982, 0.5118], ["O", 0.4983, 0.3276, 0.9464], ["Hf", 0.6644, 0.4311, 0.7414], ["O", 0.0348, 0.954, 0.5912], ["O", 0.3419, 0.8227, 0.7441], ["O", 0.3967, 0.3637, 0.4981], ["Hf", 0.9024, 0.6839, 0.794], ["Hf", 0.9728, 0.4283, 0.7499], ["Hf", 0.0768, 0.9134, 0.8279], ["O", 0.3717, 0.8683, 0.4855], ["Hf", 0.1203, 0.0913, 0.5545], ["Hf", 0.4306, 0.5056, 0.6604], ["O", 0.3377, 0.9655, 0.6721], ["O", 0.817, 0.8608, 0.6599], ["Hf", 0.0986, 0.1139, 0.9127], ["O", 0.5535, 0.9936, 0.5215], ["O", 0.4075, 0.9563, 0.8578], ["O", 0.1825, 0.0478, 0.8556], ["O", 0.9585, 0.3226, 0.8061], ["O", 0.6522, 0.5879, 0.9588], ["Hf", 0.4949, 0.7167, 0.7518], ["O", 0.2173, 0.4585, 0.5629], ["O", 0.1562, 0.773, 0.6882], ["O", 0.8523, 0.3658, 0.5899], ["O", 0.3476, 0.3858, 0.6946], ["O", 0.088, 0.0248, 0.4973], ["Hf", 0.1023, 0.4081, 0.8418], ["O", 0.8809, 0.8809, 0.4866], ["O", 0.4687, 0.5481, 0.8837], ["Hf", 0.7452, 0.8997, 0.7182], ["O", 0.4528, 0.4321, 0.6012], ["O", 0.2465, 0.0258, 0.5965], ["Hf", 0.5965, 0.6287, 0.5547], ["Hf", 0.2604, 0.1376, 0.649], ["O", 0.6951, 0.7698, 0.5249], ["O", 0.9772, 0.0516, 0.7974], ["O", 0.2283, 0.1624, 0.7169], ["O", 0.024, 0.4723, 0.633], ["O", 0.5667, 0.9896, 0.6254], ["O", 0.0886, 0.5631, 0.7232], ["Hf", 0.8532, 0.1698, 0.8227], ["O", 0.408, 0.204, 0.6216], ["Hf", 0.558, 0.1522, 0.6543], ["O", 0.7934, 0.015, 0.5812], ["Hf", 0.8788, 0.3238, 0.9141], ["O", 0.6557, 0.2783, 0.6873], ["O", 0.9601, 0.1834, 0.8765], ["O", 0.585, 0.9989, 0.9199], ["O", 0.2037, 0.7737, 0.8254], ["O", 0.5798, 0.5687, 0.7629], ["O", 0.8239, 0.5217, 0.7671], ["Hf", 0.6471, 0.9199, 0.5679], ["O", 0.5038, 0.7571, 0.8191], ["O", 0.9796, 0.4405, 0.8885], ["O", 0.1078, 0.7197, 0.6048], ["Hf", 0.3578, 0.4124, 0.9029], ["Hf", 0.8658, 0.8509, 0.907], ["Hf", 0.4036, 0.9263, 0.9254], ["Hf", 0.8001, 0.2005, 0.5698], ["O", 0.8547, 0.1634, 0.6417], ["O", 0.2829, 0.4505, 0.9613], ["O", 0.834, 0.395, 0.6975], ["O", 0.6515, 0.2514, 0.6051], ["O", 0.9848, 0.2056, 0.5585], ["O", 0.0257, 0.7904, 0.7696], ["O", 0.1235, 0.6181, 0.9841], ["Hf", 0.3413, 0.6642, 0.8432], ["O", 0.1249, 0.105, 0.9868], ["O", 0.3271, 0.7933, 0.6078], ["O", 0.0094, 0.492, 0.5269], ["O", 0.423, 0.6301, 0.5487], ["O", 0.2276, 0.974, 0.9414], ["O", 0.5211, 0.3224, 0.7656], ["Hf", 0.0623, 0.0804, 0.7349], ["O", 0.9291, 0.784, 0.8476], ["O", 0.5462, 0.1182, 0.8409], ["O", 0.2687, 0.5661, 0.6369], ["O", 0.7733, 0.7816, 0.7653], ["Hf", 0.569, 0.1981, 0.902], ["O", 0.208, 0.2689, 0.8844], ["Hf", 0.8181, 0.2025, 0.7059], ["O", 0.676, 0.0715, 0.7136], ["Hf", 0.177, 0.874, 0.6304], ["O", 0.8799, 0.3505, 0.4779], ["O", 0.4423, 0.2951, 0.8648], ["O", 0.6364, 0.1576, 0.972], ["Hf", 0.0352, 0.3835, 0.578], ["O", 0.9381, 0.7538, 0.9512], ["O", 0.5332, 0.8005, 0.959], ["Hf", 0.3485, 0.9997, 0.7418], ["Hf", 0.5787, 0.9277, 0.836], ["O", 0.1806, 0.256, 0.6059], ["O", 0.4404, 0.6755, 0.6832], ["O", 0.1955, 0.7101, 0.5124], ["Hf", 0.7232, 0.4037, 0.636], ["O", 0.0933, 0.0239, 0.6685], ["O", 0.0047, 0.959, 0.8925], ["O", 0.6825, 0.5411, 0.5994], ["O", 0.582, 0.8343, 0.7051], ["Hf", 0.3421, 0.1366, 0.8549], ["Hf", 0.5807, 0.1468, 0.7714], ["Hf", 0.5673, 0.6827, 0.9113], ["O", 0.7461, 0.2477, 0.7709], ["O", 0.7974, 0.9785, 0.9472], ["Hf", 0.1118, 0.6056, 0.6578], ["O", 0.7272, 0.0312, 0.8112], ["O", 0.335, 0.6205, 0.7766], ["Hf", 0.4677, 0.8318, 0.6489], ["O", 0.3638, 0.9007, 0.9951], ["O", 0.5169, 0.9685, 0.7735], ["O", 0.9959, 0.2436, 0.9534], ["O", 0.2442, 0.2118, 0.5234]]}, "definitions": "The barrier for holes is the channel's valence edge less the insulator's, and that for electrons is the insulator's conduction edge less the channel's. By our own rule, the glass's valence edge passes over one filled level for every 20 anions, which in oxides usually puts it 0.2 to 0.7 eV under the highest, and with nitrogen can put it further. Its conduction edge passes over up to as many empty levels that are spread over fewer than ten atoms.", "run_times": ["r²SCAN and HSE06 on the channel's crystal in our DFT code (8 atoms): 227 s on 16 vCPUs (AMD EPYC).", "melt, quench and vibrations of the glass with PET-MAD, 6 runs (99 atoms): 858 to 1,550 s each on 4 vCPUs (AMD EPYC, Intel Xeon).", "r²SCAN relaxation of the glass in our DFT code, 6 runs (99 atoms): 121 to 575 s each on 16 vCPUs (AMD EPYC, Intel Xeon).", "levels of the glass in our DFT code, once with HSE06 and twice with dielectric-dependent PBE0, 6 runs (99 atoms): 457 to 883 s each on 16 vCPUs (AMD EPYC, Intel Xeon).", "melt and quench of the insulator on the channel with PET-MAD, 10 runs (221 atoms): 556 to 1,309 s each on 16 vCPUs (AMD EPYC, Intel Xeon).", "r²SCAN relaxation of the stack in our DFT code, 10 runs (221 atoms): 280 to 416 s each on 16 vCPUs (AMD EPYC, Intel Xeon)."]}